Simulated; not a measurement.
{"formula": "NaBaSb", "space_group": "P-62m", "property": "relaxed structure and formation energy", "method": {"name": "r²SCAN+rVV10", "program": "dft"}, "notes": ["A learned potential took the relaxation's first steps, and DFT finished it. No distortion of lower symmetry was looked for, except any that an order of spins or orbitals brings, so the crystal may be unstable against one.", "The values with spin–orbit coupling rest on a further run, with no atom moved. All the others leave it out.", "The hull is built from a list of measured and predicted phases of these elements, in the same method. Most of those were relaxed by a learned potential and then loosely by DFT, which in a few left the potential's cell as it was.", "A label such as Sb1 counts that element's sites, in the structure's order.", "The formation energy is relative to bcc Na, bcc Ba and rhombohedral Sb.", "Without spin–orbit coupling, a narrow gap in r²SCAN+rVV10 of a compound of Sb, Te, Hg or Tl can be too wide as well as too narrow."], "values": {"formation_energy_eV_per_atom": -1.067, "energy_above_hull_meV_per_atom": 0, "cohesive_energy_eV_per_atom": 3.12, "band_gap_eV": 1.12, "gap_is_direct": true, "least_direct_gap_eV": 1.12, "density_g_per_cm3": 4.47, "volume_Å3_per_atom": 34.91, "magnetic_order": "none", "formation_energy_with_spin_orbit_eV_per_atom": -1.069, "band_gap_with_spin_orbit_eV": 1.02, "least_direct_gap_with_spin_orbit_eV": 1.02, "dimensions_of_bonding": 3, "is_polar": false, "nearest_neighbours_Å": {"Na–Sb": 3.24, "Ba–Sb": 3.55}, "neighbours": {"Na": "4 Sb (2 at 3.24 and 2 at 3.29 Å), 2 Na at 3.53 Å and 6 Ba (2 at 3.84 and 4 at 3.98 Å)", "Ba": "5 Sb (1 at 3.55 and 4 at 3.58 Å) and 6 Na (2 at 3.84 and 4 at 3.98 Å)", "Sb1": "6 Na at 3.24 Å and 3 Ba at 3.55 Å", "Sb2": "3 Na at 3.29 Å and 6 Ba at 3.58 Å"}, "lowest_mixture_of_other_formulas": [{"formula": "Na4BaSb2", "space_group": "R-3m", "share_of_atoms": 0.583, "formation_energy_eV_per_atom": -0.764, "structure_is_from": "Alexandria"}, {"formula": "Ba3Sb2", "space_group": "Pnma", "share_of_atoms": 0.417, "formation_energy_eV_per_atom": -1.299, "structure_is_from": "our own calculations"}], "energy_above_that_mixture_meV_per_atom": -80}, "structure": {"cell": {"a": 8.478, "c": 5.047}, "sites": [["Na", "3f", 0.2405, 0, 0], ["Ba", "3g", 0.5817, 0, 0.5], ["Sb", "1b", 0, 0, 0.5], ["Sb", "2c", "1/3", "2/3", 0]], "relaxed_in": "r²SCAN+rVV10", "before_relaxation": {"source": "a calculated one from the Open Quantum Materials Database", "space_group": "P-62m", "cell": {"a": 8.551, "c": 5.052}, "sites": [["Na", "3f", 0.2407, 0, 0], ["Ba", "3g", 0.5838, 0, 0.5], ["Sb", "1b", 0, 0, 0.5], ["Sb", "2c", "1/3", "2/3", 0]]}}, "notes_on_the_results": {"notes": ["Only estimates put some other structures of this formula higher, so one may still be lower. They rest partly on a stored DFT result in the DFT code's r²SCAN, shifted by a fit to the scale of the DFT code's r²SCAN+rVV10, and partly on a structure that a learned potential relaxed, and DFT didn't. The nearest are in space groups P6_3/mmc and F-43m, and are estimated to lie about 30 and 215 meV per atom higher.", "The relaxed crystal is itself among the listed phases, one built by analogy with a form of NaBaBi.", "No moments survive from a start with parallel spins.", "The band gap is direct, at Γ."], "on_the_method": {"known_error": "On compounds with a large volume per atom in our tests, it missed measured formation enthalpies by 0.06 eV per atom and volumes by 1.7% on average. Its competing phases and elements may have used any of our builds. Put on one zero, their energies agreed within 0.13 meV per atom in nine of ten, but about one magnetic run in fifty ended in another state."}}, "run_times": {"relaxation_and_ground_state": ["The learned potential PET-MAD, first guess at the structure, which DFT may not use (9 atoms): 27 s on 4 vCPUs (AMD EPYC).", "r²SCAN+rVV10 single point, 3 runs (9 atoms): from 10 s (36 k-points) to 23 s (200 k-points) on 4 vCPUs (Intel Xeon), summing to 51 s.", "r²SCAN+rVV10 relaxation (9 atoms, 45 k-points, 5 steps): 21 s on 4 vCPUs (Intel Xeon).", "r²SCAN+rVV10 single point with band energies, 2 runs (9 atoms, 45 k-points): 14 s (bands at 3 k-points) and 31 s (bands at 45 k-points) on 4 vCPUs (Intel Xeon).", "r²SCAN+rVV10+SOC single point with band energies (9 atoms, 36 k-points, bands at 8 k-points): 11 s on 16 vCPUs (Intel Xeon).", "Together these used 13 vCPU-minutes."]}}